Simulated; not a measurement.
{"formula": "Mg3Ag5", "space_group": "Cmmm", "property": "plasma frequency and Fermi velocity", "method": {"name": "r²SCAN", "program": "The DFT code and BoltzTraP2 26.3.1", "known_error": "In our tests on 28 metals, its plasma frequencies missed the measured ones by 13% in the median and were mostly too high, most of all in the magnets Fe and FeSn, at 1.7 and 2.6 times the measured."}, "notes": ["BoltzTraP2 interpolated the bands from 4631 irreducible k-points. The sums over the Fermi surface are at 300 K, without spin–orbit coupling. The plasma frequency is Drude's, unscreened. All electrons are taken to have one mean free path λ, which isn't calculated. Correlations that make electrons heavier are left out."], "values": {"plasma_frequency_eV": 8.2, "rms_fermi_velocity_1e5_m_per_s": 12.5, "resistivity_times_mean_free_path_1e-16_ohm_m2": 9.39, "lowest_plasma_frequency_eV": 8.14, "highest_plasma_frequency_eV": 8.23, "resistivity_times_mean_free_path_along_best_axis_1e-16_ohm_m2": 9.32, "resistivity_times_mean_free_path_along_worst_axis_1e-16_ohm_m2": 9.53}, "structure": {"cell": {"a": 7.235, "b": 8.831, "c": 4.444}, "sites": [["Mg", "2a", 0, 0, 0], ["Mg", "4j", 0, 0.2684, 0.5], ["Ag", "2b", 0.5, 0, 0], ["Ag", "4e", 0.25, 0.25, 0], ["Ag", "4h", 0.2302, 0, 0.5]], "relaxed_in": "r²SCAN", "starting_structure": "a calculated one, made by putting other elements into a structure from the Materials Project or the Crystallography Open Database and relaxing it with the learned potential PET-OMat"}, "ground_state": {"method": "r²SCAN", "program": "dft", "energy_above_hull_meV_per_atom": 18, "magnetic_order": "none"}, "notes_on_the_results": {"notes": ["The plasma frequency is 8.23 eV along c, 8.22 along b and 8.14 along a, with a root mean square of 8.20. On their own k-mesh, these sums have 0.29 states per eV and atom at the Fermi level.", "The resistivity times λ is 9.32 × 10⁻¹⁶ Ω m² along b, 9.34 along a and 9.53 along c, with a harmonic mean of 9.39.", "The remaining notes are on the crystal's structure and ground state.", "Another structure of this formula, one from OQMD in space group P4/mmm, lies 5 meV per atom below the crystal."]}, "run_times": {"this_property": ["r²SCAN single point with band energies (8 atoms, 336 k-points, bands at 97 k-points): 21 s on 4 vCPUs (AMD EPYC).", "r²SCAN single point with band energies, 12 runs (8 atoms, 336 k-points): from 6 s (bands at 320 k-points) to 20 s (bands at 1,158 k-points) on 16 vCPUs (AMD EPYC), summing to 2.7 min.", "BoltzTraP2, band interpolation and Boltzmann transport, 4 runs (8 atoms, 5 bands): from 9 s (97 irreducible k-points) to 23 s (1,700 irreducible k-points) on 4 vCPUs (AMD EPYC), summing to 56 s.", "BoltzTraP2, band interpolation and Boltzmann transport (8 atoms, 5 bands, 4,631 irreducible k-points): 90 s on 32 vCPUs (AMD EPYC).", "Together these used 96 vCPU-minutes."]}}